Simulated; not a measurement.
{"formula": "C16H22STi", "space_group": "P-1", "property": "refractive index and optical absorption", "method": {"name": "r²SCAN+rVV10 by independent particles, moved to HSE06's gap, without excitons, local fields, phonons or spin–orbit coupling", "program": "dft", "known_error": "In our tests on three crystals of molecules or rare-gas atoms the refractive index was 6 to 9% too high, partly because their relaxed cells are denser than the measured ones."}, "notes": ["The onsets rest on HSE06's gap, which is too narrow in such crystals, and leave out excitons, which lower a real edge and so take back much of that error, or reverse it. In our two tests, that gap lay 0.3 and 0.4 eV above the measured edge of absorption.", "Coordinates of k are in the reciprocal axes of the conventional cell.", "The remaining notes are on the crystal's structure and ground state.", "In a crystal of molecules, the gap in r²SCAN+rVV10 was typically 35 to 45% narrower than by G₀W₀ in our tests."], "values": {"refractive_index_at_long_wavelengths": 1.81, "electronic_permittivity": 3.29, "refractive_index_at_589_nm": 1.87, "refractive_index_at_589_nm_by_polarisation": {"at 11° from a": 1.78, "at 34° from b": 1.85, "at 26° from c": 1.98}, "birefringence_at_long_wavelengths": 0.162, "birefringence_at_589_nm": 0.204, "abbe_number": 17, "onset_of_direct_absorption_at_1_per_μm_eV": 3.61, "onset_above_band_gap_eV": 0.02, "onset_of_direct_absorption_at_10_per_μm_eV": 3.61, "direct_absorption_at_589_nm_per_μm": 0, "efficiency_of_an_ideal_solar_cell_0.5_μm_thick_by_direct_absorption_percent": 0.6}, "structure": {"cell": {"a": 6.828, "b": 7.736, "c": 14.864, "alpha": 75.09, "beta": 80.21, "gamma": 81}, "sites": [["Ti", "2i", 0.174, 0.2705, 0.1729], ["C", "2i", 0.1243, 0.2612, 0.0199], ["C", "2i", 0.1359, 0.0816, 0.075], ["C", "2i", 0.195, 0.633, 0.6854], ["C", "2i", 0.1886, 0.9618, 0.5976], ["C", "2i", 0.198, 0.7662, 0.6005], ["C", "2i", 0.2268, 0.4491, 0.6839], ["C", "2i", 0.2236, 0.713, 0.5161], ["C", "2i", 0.2402, 0.303, 0.7719], ["C", "2i", 0.2542, 0.4037, 0.5975], ["C", "2i", 0.2509, 0.5327, 0.5128], ["C", "2i", 0.2703, 0.5172, 0.167], ["C", "2i", 0.2774, 0.4785, 0.4214], ["C", "2i", 0.3015, 0.1051, 0.2882], ["C", "2i", 0.3112, 0.3241, 0.0121], ["C", "2i", 0.3298, 0.0338, 0.1014], ["C", "2i", 0.4376, 0.1839, 0.063], ["H", "2i", -0.0053, 0.3382, 0.99], ["H", "2i", 0.0154, -0.0021, 0.0954], ["H", "2i", 0.0631, 1.0085, 0.645], ["H", "2i", 0.1024, 0.3071, 0.8212], ["H", "2i", 0.1417, 0.4295, 0.4126], ["H", "2i", 0.1786, 0.0439, 0.5265], ["H", "2i", 0.19, 0.5526, 0.2315], ["H", "2i", 0.2287, 0.1578, 0.349], ["H", "2i", 0.2267, 0.8166, 0.451], ["H", "2i", 0.2525, 0.6326, 0.1075], ["H", "2i", 0.2707, 0.1706, 0.7558], ["H", "2i", 0.2823, 0.2626, 0.5964], ["H", "2i", 0.2943, 0.9604, 0.3034], ["H", "2i", 0.309, 0.5921, 0.3622], ["H", "2i", 0.3247, 0.9857, 0.6199], ["H", "2i", 0.3494, 0.456, 0.9742], ["H", "2i", 0.3586, 0.3195, 0.8091], ["H", "2i", 0.385, 0.9063, 0.1442], ["H", "2i", 0.4007, 0.3708, 0.4181], ["H", "2i", 0.43, 0.4848, 0.1745], ["H", "2i", 0.4594, 0.1286, 0.2742], ["H", "2i", 0.4116, 0.8086, 0.9261], ["S", "2i", 0.1731, 0.6978, 0.794]], "relaxed_in": "r²SCAN+rVV10", "starting_structure": "a measured one from the Crystallography Open Database"}, "ground_state": {"method": "r²SCAN+rVV10", "program": "dft", "energy_above_hull_meV_per_atom": 161, "magnetic_order": "none"}, "notes_on_the_results": {"notes": ["Every transition is moved up by 0.88 eV, which makes the least direct gap 3.61 eV, as in HSE06. That is also its band gap, to within 0.02 eV.", "The transition across r²SCAN+rVV10's least direct gap, at a point near k = (0.28, 0.08, −0.11), is weak: its Kane energy 2|p|²/m is 0.38 eV, as a mean over polarisations. The first transition at that point whose mean Kane energy is 1 eV or more lies 1.71 eV higher. But absorption is strong just above that gap, so the transition across the least direct gap doesn't describe the edge.", "Some polarisation reaches 1 per μm at 3.61 eV, and each has done so by 4.11 eV. But they don't all reach it at once until 4.52 eV.", "Up to 11 eV, the mean ε₂, smoothed by 0.1 eV, has 7 peaks, of which the lowest in energy and the most prominent are 0.88 at 4.0 eV, 3.5 at 6.1 eV, 2.9 at 6.8 eV and 2.8 at 7.8 eV."]}, "run_times": {"this_property": ["HSE06 single point with band energies (80 atoms, 12 k-points, bands at 9 k-points): 32 s on 32 vCPUs (AMD EPYC).", "r²SCAN+rVV10 single point with independent-particle optics (80 atoms, 24 k-points, 299 bands, k·p interpolation between the k-points): 84 s on 16 vCPUs (Intel Xeon).", "r²SCAN+rVV10 single point with independent-particle optics (80 atoms, 24 k-points, 1 k-point for the optics, 120 empty bands): 54 s on 16 vCPUs (Intel Xeon).", "Together these used 54 vCPU-minutes."]}}